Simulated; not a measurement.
{"formula": "AcOBr", "space_group": "P4/nmm", "property": "electric field gradients and quadrupole couplings", "method": {"name": "r²SCAN", "program": "dft", "known_error": "In our tests on 74 crystals, 83 quadrupole couplings of various elements lay typically 10% from the measured ones, and within 25% four times in five, though small ones can be far off."}, "notes": ["The gradients are for atoms at rest. Vzz is the tensor's principal value of largest size. A coupling is the size of eQVzz/h, for the isotope's tabulated quadrupole moment Q (Stone, IAEA, INDC(NDS)-0833, 2021).", "We haven't compared a gradient at Ac with measurement, so the known error doesn't cover it.", "The values leave out spin–orbit coupling.", "The remaining notes are on the crystal's structure and ground state.", "The gap in r²SCAN is typically 20 to 30% too narrow, by our tests.", "With spin–orbit coupling a gap in r²SCAN is usually too narrow, so it needn't be nearer the real one than the gap without."], "values": {"sites": {"Ac": {"Vzz_1e21_V_per_m2": 21.6, "asymmetry": 0.0}, "O": {"Vzz_1e21_V_per_m2": 0.099, "asymmetry": 0.0, "isotope": "17O", "quadrupole_coupling_size_MHz": 0.061, "highest_NQR_line_MHz": 0.018}, "Br": {"Vzz_1e21_V_per_m2": -1.18, "asymmetry": 0.0, "Vzz_axis": "along c (towards a neighbouring Ac)", "isotope": "79Br", "quadrupole_coupling_size_MHz": 8.81, "highest_NQR_line_MHz": 4.4}}}, "structure": {"origin_choice": 2, "cell": {"a": 4.307, "c": 7.602}, "sites": [["Ac", "2c", 0.25, 0.25, 0.1642], ["O", "2a", 0.75, 0.25, 0], ["Br", "2c", 0.25, 0.25, 0.6363]], "relaxed_in": "r²SCAN", "starting_structure": "a measured one from the Crystallography Open Database"}, "ground_state": {"method": "r²SCAN", "program": "dft", "energy_above_hull_meV_per_atom": 0, "magnetic_order": "none"}, "notes_on_the_results": {"notes": ["By Löwdin's projections, Br's p orbital along the axis of Vzz holds 1.78 electrons, and the two across it 1.78 each on average. These counts move charge from anions to cations, so they compare only between sites with like neighbours, and to about 0.03 electron. In our tests an imbalance of under 0.2 electron followed the gradient poorly."]}, "run_times": {"this_property": ["r²SCAN single point with electric field gradients (6 atoms, 294 k-points): 8 s on 4 vCPUs (AMD EPYC).", "r²SCAN single point (6 atoms, 294 k-points): 11 s on 4 vCPUs (AMD EPYC).", "Together these used 76 vCPU-seconds."]}}